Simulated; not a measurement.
{"formula": "Zn2FeAl3O8", "space_group": "R-3m", "property": "surface energy and band edges", "of": {"face": "(0 1 -1 5)", "terminations": ["Zn, with 2 O at 1.09 Å beneath it as cut", "O, with O at 0.13 Å, Zn at 0.26 Å, FeAl2 at 0.58 Å and O at 1.03 Å beneath it as cut"]}, "method": {"name": "r²SCAN+U (U = 2.5 eV on Fe) on a slab", "program": "dft"}, "notes": ["The cut isn't flat, but goes round some atoms.", "The slab's two sides differ, so its energy and stress are their means, and any pair of numbers is in the order of the terminations.", "With a U, the d or f electrons at a face may have several states, and no other was sought.", "The slab is bare and stoichiometric. A learned potential (PET-OMat) chose its cut.", "The remaining notes are on the crystal's structure and ground state.", "In our tests on oxides, the gap in r²SCAN with a U missed measured ones by 0.5 eV on average, and was about as often too wide as too narrow.", "r²SCAN+U can choose the wrong magnetic order, or give one to a crystal that really has none."], "caution": "Some of these results are doubtful; see the notes after them.", "structure": {"cell": {"a": 5.745, "c": 14.334}, "sites": [["Zn", "6c", 0, 0, 0.3743], ["Fe", "3a", 0, 0, 0], ["Al", "9d", 0.5, 0, 0.5], ["O", "6c", 0, 0, 0.2364], ["O", "18h", 0.1516, 0.8484, 0.0927]], "relaxed_in": "r²SCAN+U (U = 2.5 eV on Fe)", "starting_structure": "a calculated one, made by putting other elements into a structure from the Materials Project or the Crystallography Open Database and relaxing it with the learned potential PET-OMat", "slab": {"atoms": 224, "thickness_A": 19.9, "surface_cell": {"a": 5.74, "b": 19.14, "gamma": 90.0}}}, "values": {"mean_surface_energy_J_per_m2": null, "ionisation_energy_eV": null, "electron_affinity_eV": null}, "ground_state": {"method": "r²SCAN+U", "program": "dft", "energy_above_hull_meV_per_atom": 10, "magnetic_order": "antiferromagnetic"}, "notes_on_the_results": {"notes": ["As cut, the slab has an electric field inside, from a polar cut or from charge that passes between its sides, and it wasn't relaxed. Another termination of this face needn't have one. Such a field tilts a slab's levels, and makes its energy depend on its thickness. So its figures are unreliable, and none is given as a value.", "The cut breaks 7.3 Fe–O (2.01 Å), 7.3 Zn–O (1.95 to 1.98 Å) and 5.5 Al–O (1.91 to 1.94 Å) bonds per nm², for the two new faces together."], "on_the_method": {"known_error": "None applies, since it gives no value."}}, "run_times": {"this_property": ["The learned potential PET-OMat, first guess at the structure, which DFT may not use (28 atoms): 9 s on 4 vCPUs (Intel Xeon).", "The learned potential PET-OMat, screening and relaxations of candidate slabs, 8 runs: from 9 s (at most 96 atoms) to 9.1 min (at most 200 atoms, 8 faces) on 16 vCPUs, summing to 22 min.", "r²SCAN+U relaxation in a fixed cell, 5 runs (spin-polarised, cell with vacuum): from 53 s (84 atoms, 6 k-points, 5 steps) to 11 min (168 atoms, 9 k-points, 7 steps) on 16 vCPUs (AMD EPYC), summing to 29 min.", "r²SCAN+U relaxation in a fixed cell (224 atoms, 14 k-points, spin-polarised, cell with vacuum, 6 steps): 22 min on 32 vCPUs (AMD EPYC).", "r²SCAN+U single point, 21 runs (spin-polarised): from 9 s (28 atoms, 80 k-points) to 26 min (168 atoms, 40 k-points, cell with vacuum) on 16 vCPUs (AMD EPYC), summing to 1.9 h.", "r²SCAN+U single point (28 atoms, 54 k-points, spin-polarised): 29 s on 4 vCPUs (AMD EPYC).", "r²SCAN+U single point, 3 runs (224 atoms, 30 k-points, spin-polarised, cell with vacuum): 13 to 77 min each on 32 vCPUs, summing to 2.0 h.", "r²SCAN+U single point, 2 runs (28 atoms, spin-polarised): 30 s (48 k-points) and 5.2 min (140 k-points) on 4 vCPUs (AMD EPYC).", "r²SCAN+U single point (28 atoms, 810 k-points, spin-polarised): 12 s on one H100 GPU.", "r²SCAN+U single point (140 atoms, 30 k-points, spin-polarised, cell with vacuum): 19 min on 32 vCPUs (AMD EPYC).", "r²SCAN+U single point (140 atoms, 10 k-points, spin-polarised, cell with vacuum): 3.6 min on 16 vCPUs (AMD EPYC).", "r²SCAN+U single point with band energies, 3 runs (spin-polarised, cell with vacuum): from 3.5 min (140 atoms, 8 k-points, bands at 18 k-points) to 12 min (168 atoms, 9 k-points, bands at 14 k-points) on 16 vCPUs (AMD EPYC), summing to 25 min.", "r²SCAN+U single point with band energies (28 atoms, 32 k-points, bands at 1 k-point, spin-polarised): 18 s on 4 vCPUs (AMD EPYC).", "r²SCAN+U single point with band energies (224 atoms, 30 k-points, bands at 14 k-points, spin-polarised, cell with vacuum): 53 min on 32 vCPUs (Intel Xeon).", "HSE06 single point with band energies (28 atoms, 32 k-points, bands at 2 k-points, spin-polarised): 47 s on 16 vCPUs (AMD EPYC).", "HSE06 single point, 3 runs (spin-polarised, cell with vacuum): from 6.1 min (84 atoms, 6 k-points) to 13 min (112 atoms, 4 k-points) on 16 vCPUs (AMD EPYC), summing to 29 min.", "HSE06 single point (140 atoms, 8 k-points, spin-polarised, cell with vacuum): 35 min on 32 vCPUs (Intel Xeon).", "r²SCAN+U relaxation in a fixed cell, 2 runs (140 atoms, spin-polarised, cell with vacuum): 7.7 min (3 k-points, 7 steps) and 25 min (14 k-points, 6 steps) on 16 vCPUs (AMD EPYC).", "r²SCAN+U relaxation in a fixed cell (140 atoms, 3 k-points, spin-polarised, cell with vacuum, 8 steps): 8 s on one H100 GPU.", "Together these used 201 vCPU-hours and 20 s of an H100.", "These runs were for 8 cuts of its faces together."]}}